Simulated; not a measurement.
{"formula": "LaPdCd", "space_group": "P-62m", "property": "relaxed structure and formation energy", "method": {"name": "r²SCAN", "program": "dft", "known_error": "On alloys and other crystals with few anions or none in our tests, it missed measured formation enthalpies by 0.05 eV per atom and volumes by 1.5% on average. Its competing phases and elements may have used one too. Put on one zero, their energies agreed within 0.13 meV per atom in nine of ten, but about one magnetic run in fifty ended in another state."}, "notes": ["A learned potential took the relaxation's first steps, and DFT finished it. No distortion of lower symmetry was looked for, except any that an order of spins or orbitals brings, so the crystal may be unstable against one.", "The hull is built from a list of measured and predicted phases of these elements, in the same method. Most of those were relaxed by a learned potential and then loosely by DFT, which in a few left the potential's cell as it was.", "In our tests the cohesive energies of 22 transition metals missed by 0.4 eV per atom on average, and a compound carries its elements' errors in proportion.", "The states at the Fermi level are averaged over about 0.1 eV.", "A label such as Pd1 counts that element's sites, in the structure's order."], "caution": "Some of these results are doubtful; see the notes after them.", "structure": {"cell": {"a": 7.756, "c": 4.131}, "sites": [["La", "3f", 0.4096, 0, 0], ["Pd", "1a", 0, 0, 0], ["Pd", "2d", "1/3", "2/3", 0.5], ["Cd", "3g", 0.7547, 0, 0.5]], "relaxed_in": "r²SCAN", "before_relaxation": {"source": "a calculated one from the Materials Project", "space_group": "P-62m", "cell": {"a": 7.76, "c": 4.13}, "sites": [["La", "3f", 0.4084, 0, 0], ["Pd", "1a", 0, 0, 0], ["Pd", "2d", "1/3", "2/3", 0.5], ["Cd", "3g", 0.7536, 0, 0.5]]}}, "values": {"formation_energy_eV_per_atom": -0.727, "energy_above_hull_meV_per_atom": 0, "cohesive_energy_eV_per_atom": 3.76, "band_gap_eV": 0.0, "states_at_fermi_level_per_eV_per_atom": 0.7, "unenhanced_sommerfeld_coefficient_mJ_per_K2_per_mol_of_atoms": 1.65, "density_g_per_cm3": 8.28, "volume_Å3_per_atom": 23.91, "magnetic_order": "none", "dimensions_of_bonding": 3, "is_polar": false, "nearest_neighbours_Å": {"Pd–Cd": 2.81, "La–Pd": 3.13}, "neighbours": {"La": "5 Pd (4 at 3.13 and 1 at 3.18 Å) and 6 Cd (2 at 3.38 and 4 at 3.45 Å)", "Pd1": "6 Cd at 2.81 Å and 3 La at 3.18 Å", "Pd2": "3 Cd at 2.99 Å and 6 La at 3.13 Å", "Cd": "4 Pd (2 at 2.81 and 2 at 2.99 Å), 2 Cd at 3.30 Å and 6 La (2 at 3.38 and 4 at 3.45 Å)"}, "lowest_mixture_of_other_formulas": [{"formula": "La2Pd2Cd", "space_group": "P4/mbm", "share_of_atoms": 0.556, "formation_energy_eV_per_atom": -0.795, "structure_is_from": "the Materials Project"}, {"formula": "LaPdCd2", "space_group": "Cmcm", "share_of_atoms": 0.444, "formation_energy_eV_per_atom": -0.637, "structure_is_from": "the Materials Project"}], "energy_above_that_mixture_meV_per_atom": -2}, "notes_on_the_results": {"notes": ["The formation energy is relative to double hcp La, fcc Pd (ferromagnetic in r²SCAN, unlike the real metal; the moments lower it by about 10 meV per atom) and hcp Cd.", "Another structure of this formula, one built by analogy with a form of LaPdZn, in space group Pnma, lies 4 meV per atom above the crystal, which counts as a tie, and has nearly the same volume.", "The relaxed crystal is itself among the listed phases, one from the Materials Project, and the Materials Project or the COD lists a sample in its space group.", "No lower state came from starting with parallel or opposed spins."]}, "run_times": {"relaxation_and_ground_state": ["r²SCAN single point, 10 runs (9 atoms): from 20 s (54 k-points, spin-polarised) to 48 s (588 k-points) on 4 vCPUs (AMD EPYC), summing to 4.8 min.", "r²SCAN single point, 4 runs (18 atoms, spin-polarised, light settings): from 29 s (5×5×5 k-mesh) to 50 s (180 k-points) on 16 vCPUs (AMD EPYC), summing to 2.6 min.", "r²SCAN relaxation (9 atoms, 225 k-points, 5 steps): 32 s on 4 vCPUs (AMD EPYC).", "r²SCAN single point with band energies (9 atoms, 250 k-points, bands at 120 k-points): 23 s on 16 vCPUs (AMD EPYC).", "Together these used 70 vCPU-minutes."]}}